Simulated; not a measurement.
{"formula": "AgCuGa2O4", "space_group": "P-6m2", "property": "point defect", "of": {"defect": "Cu on Ag's site"}, "method": {"name": "r²SCAN supercell at one k-point, searched from several starting structures in PBEsol, corrected for its size, and set against HSE06's band edges", "program": "VASP 6.6.1, with our DFT code for the band edges and the permittivity, and pydefect 0.10.1 for the correction"}, "notes": ["Charges from +2 to −2 were calculated, in a supercell of 96 atoms whose images lie 10.3 Å apart. There, at one mean-value k-point, away from Γ, VASP relaxed 15 defect structures with PBEsol, and then, with r²SCAN, the best at each charge that the defect held. A relaxation stops, often at its first step in the second functional, once it is predicted to gain under 4 meV more in the first or 8 meV in the second, and that gain is counted. One that runs out of steps may have up to 50 meV left. The size correction (after Kumagai and Oba) uses a static permittivity of 7.6 to 11.6 by axis.", "Where Cu has a partly filled d or f shell, its levels are less sure, since r²SCAN misplaces such a shell.", "An electron that might trap itself beside it wasn't sought. Only the nearest neighbours are listed, so longer bonds may be left out.", "The remaining notes are on the crystal's structure and ground state.", "r²SCAN binds monovalent Cu in oxides too weakly against divalent Cu and the metal, by about 0.1 eV for each Cu atom in our test against measurement. So it makes Cu₂O unstable against CuO and Cu, though the real one is stable.", "r²SCAN puts Cu's and Ag's filled d levels too high, so such a compound's gap is typically 0.8 to 1.5 eV too narrow, and can close."], "caution": "Some of these results are doubtful; see the notes after them.", "values": {"host_band_gap_eV": 1.64, "stable_charges": [0], "transition_levels": [], "formation_energy_with_fermi_level_at_valence_band_top_eV": {"0": -0.07}, "formation_energy_with_fermi_level_in_mid_gap_eV": -0.07, "growth_for_these_energies": {"favours_the_defect": "most", "chemical_potentials_from_elements_at_0_K_eV": {"Cu": -0.1, "Ag": 0.0}, "in_equilibrium_with": ["the phases into which the crystal would decompose, in its place", "elemental Ag", "solid CuO from the Materials Project", "solid Ga₂O₃ from the Materials Project", "solid CuGaO₂ from the Materials Project"]}, "opposite_growth": {"chemical_potentials_from_elements_at_0_K_eV": {"Cu": -0.44, "Ag": 0.0}, "in_equilibrium_with": ["the phases into which the crystal would decompose, in its place", "elemental Ag", "O₂ gas at 1000 K and 1 bar", "solid CuO from the Materials Project"], "adds_to_formation_energy_eV": 0.34}}, "structure": {"cell": {"a": 2.976, "c": 11.924}, "sites": [["Ag", "1a", 0, 0, 0], ["Cu", "1d", "1/3", "2/3", 0.5], ["Ga", "2i", "2/3", "1/3", 0.2605], ["O", "2g", 0, 0, 0.1763], ["O", "2h", "1/3", "2/3", 0.3449]], "relaxed_in": "r²SCAN", "starting_structure": "a calculated one from the Open Quantum Materials Database"}, "ground_state": {"method": "r²SCAN", "program": "our DFT code", "energy_above_hull_meV_per_atom": 31, "magnetic_order": "none"}, "notes_on_the_results": {"notes": ["Aligned by the mean electrostatic potential, HSE06's valence-band top lies 0.78 eV below r²SCAN's, and its conduction-band bottom 0.23 eV above r²SCAN's, whose gap is 0.64 eV with the supercell's settings. Unless it is said below, a deep level stays put while those edges move, so its depth changes by that edge's shift.", "The defect is neutral at every Fermi level, with no level in the gap.", "At a charge of 0, it has 2 O at 1.95 Å, where Ag had 2 O at 2.10 Å.", "These energies put the crystal 31 meV per atom above its competing phases of other formulas, so it is taken as level with them, which narrows the chemical potentials' range or fixes them.", "O₂ is taken as no richer than at 1000 K and 1 bar, and all else is at 0 K. When neutral it costs about nothing, so it mixes freely with the host."], "on_the_method": {"known_error": "This sort of defect wasn't checked systematically, but donors' levels deeper than 0.1 eV were 0.4 eV from measured ones on average, and anion vacancies' 0.6 eV; formation energies were 0.5 eV off for Schottky and Frenkel pairs, nearly all in halides, and a like calculation of neutral oxygen vacancies was 0.8 eV off."}}, "run_times": {"this_property": ["Our DFT code, r²SCAN single point (8 atoms, 128 k-points): 8 s on 4 vCPUs (AMD EPYC).", "Our DFT code, HSE06 single point with band energies (8 atoms, 243 k-points, bands at 4 k-points): 70 s on 16 vCPUs (AMD EPYC).", "Our DFT code, r²SCAN single point with band energies (8 atoms, 300 k-points, bands at 4 k-points): 6 s on 4 vCPUs (AMD EPYC).", "Our DFT code, r²SCAN DFPT Γ-point phonons, permittivity and Born charges with their ground state (8 atoms, 363 k-points, further k-points of its own for the field's response): 34 s on 16 vCPUs (AMD EPYC).", "pydefect, finite-size charge corrections, 12 runs: 2 to 4 s each on 4 vCPUs (AMD EPYC), summing to 36 s.", "Its runs, timed or not, include those on the perfect crystal, and any on an element, but not those behind its hull of competing phases."]}}